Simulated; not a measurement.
{"formula": "La3CuO6", "space_group": "Cmc2_1", "property": "effective masses", "method": {"name": "r²SCAN without spin–orbit coupling or phonons, as the bare bands' conductivity masses, averaged over each edge's carriers at 300 K", "program": "The DFT code and BoltzTraP2 26.3.1", "known_error": "We have no test on magnets or on bands as narrow as its electrons' and holes', whose masses depend strongly on the functional, and whose real carriers often hop as small polarons."}, "notes": ["A carrier's mass is the harmonic mean over directions.", "The distance to the next band is the least at one k-point, among the states within 0.1 eV of the edge.", "A density-of-states mass is that of one band with both spins which would hold as many carriers.", "The moments are held in their order, which a real crystal may have lost at 300 K. Another order, even of nearly the same energy, can halve or double a heavy mass.", "Values are capped at 50 mₑ. A heavier mass is only rough, and the interpolation's noise can make it far too light.", "Coordinates of k are in the reciprocal axes of the conventional cell.", "The remaining notes are on the crystal's structure and ground state.", "r²SCAN can choose the wrong magnetic order, or give one to a crystal that really has none."], "caution": "Some of these results are doubtful; see the notes after them.", "structure": {"cell": {"a": 9.367, "b": 11.782, "c": 5.731}, "sites": [["La", "4a", 0, 0.1058, 0], ["La", "8b", 0.1941, 0.3924, 0.036], ["Cu", "4a", 0, 0.3112, 0.5675], ["O", "4a", 0, 0.2865, 0.2427], ["O", "4a", 0, 0.4522, 0.7315], ["O", "8b", 0.1499, 0.2424, 0.7395], ["O", "8b", 0.159, 0.0108, 0.2718]], "relaxed_in": "r²SCAN", "starting_structure": "a calculated one from the Alexandria database"}, "values": {"electron_mass_mₑ": 11, "electron_masses_by_direction_mₑ": {"along a": 6.6, "along c": 8.6, "along b": "over 50"}, "electron_density_of_states_mass_mₑ": 10, "effective_density_of_conduction_states_at_300_K_per_cm3": 7.9e+20, "conduction_bottom_at": "near k = (0.5, 0, 0.45)", "distance_to_the_next_conduction_band_of_its_spin_eV": 0.0, "distance_to_the_conduction_bottom_of_the_other_spin_eV": 3.4, "hole_mass_mₑ": 4.7, "hole_masses_by_direction_mₑ": {"along c": 1.7, "along b": 28, "along a": 37}, "hole_density_of_states_mass_mₑ": 5.1, "effective_density_of_valence_states_at_300_K_per_cm3": 2.9e+20, "valence_top_at": "near k = (0.58, 0, 0)", "distance_to_the_next_valence_band_of_its_spin_eV": 0.05, "distance_to_the_valence_top_of_the_other_spin_eV": 0.34}, "ground_state": {"method": "r²SCAN", "program": "dft", "energy_above_hull_meV_per_atom": 85, "magnetic_order": "ferromagnetic"}, "notes_on_the_results": {"notes": ["Electrons, whose edge lies at a point near k = (0.5, 0, 0.45): 6.58 mₑ along a, 8.60 along c and 100 along b, with a harmonic mean of 10.8. Their density-of-states mass, that of one band with both spins which would hold as many carriers as all their valleys do, is 9.97 mₑ. At the edge's own wavevector, the next band of its spin lies 0.01 eV higher. Among the states within 0.1 eV of the edge, that vertical distance falls to zero. The other spin's edge lies about 3.40 eV higher.", "The gap of these bands, 0.69 eV, is well under HSE06's, 2.13, but HSE06 can overstate the gaps of such compounds, so either may be the nearer.", "The remaining notes are on the crystal's structure and ground state.", "Another structure of this formula, one from OQMD in space group P2/m, lies 83 meV per atom below the crystal.", "Without a U, the gap in r²SCAN of a compound with moments on an open d shell can be several times too narrow."]}, "run_times": {"this_property": ["r²SCAN single point with band energies, 6 runs (20 atoms, 128 k-points, spin-polarised): from 32 s (bands at 2 k-points) to 2.4 min (bands at 320 k-points) on 16 vCPUs (AMD EPYC), summing to 8.8 min.", "BoltzTraP2, band interpolation and Boltzmann transport (20 atoms, 10 bands, 424 irreducible k-points): 5 s on 4 vCPUs (Intel Xeon).", "Together these used 2.4 vCPU-hours."]}}